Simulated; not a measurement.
{"formula": "FeSi2", "space_group": "Cmce", "property": "point defect", "of": {"defect": "B on Si's site", "site": ["Si", "16g", 0.1267, 0.0444, 0.727]}, "method": {"name": "r²SCAN supercell at one k-point, searched from several starting structures in PBEsol, corrected for its size, and set against HSE06's band edges, with the energies of the states that are stable or nearly so from a larger supercell of 144 atoms", "program": "VASP 6.6.1, with our DFT code for the band edges and the permittivity, and pydefect 0.10.1 for the correction", "known_error": "Twenty-four acceptors' levels were 0.26 eV from measured ones on average, and mostly too deep; formation energies were 0.5 eV off for Schottky and Frenkel pairs, nearly all in halides, and a like calculation of neutral oxygen vacancies was 0.8 eV off; those tests had no larger supercell, with which 21 acceptors' error fell from 0.22 to 0.16 eV."}, "notes": ["The remaining notes are on the crystal's structure and ground state.", "In an intermetallic compound, boride, carbide or silicide of a transition metal, the gap in r²SCAN can be too wide as well as too narrow."], "caution": "Some of these results are doubtful; see the notes after them.", "structure": {"cell": {"a": 9.815, "b": 7.704, "c": 7.755}, "sites": [["Fe", "8d", 0.2168, 0, 0], ["Fe", "8f", 0, 0.1932, 0.1878], ["Si", "16g", 0.1267, 0.0444, 0.727], ["Si", "16g", 0.1282, 0.2265, 0.4506]], "relaxed_in": "r²SCAN", "starting_structure": "a measured one from the Crystallography Open Database"}, "values": {"host_band_gap_eV": 1.6, "stable_charges": [0, -1], "further_charges_may_be_stable": true, "transition_levels": [{"charges": "0/-1", "above_valence_band_eV": 0.3, "below_conduction_band_eV": 1.3}], "formation_energy_with_fermi_level_at_valence_band_top_eV": {"0": 1.52, "-1": 1.81}, "formation_energy_with_fermi_level_in_mid_gap_eV": 1.02, "growth_for_these_energies": {"favours_the_defect": "most", "chemical_potentials_from_elements_at_0_K_eV": {"B": 0.0, "Si": -0.16}, "in_equilibrium_with": ["solid FeB from the Materials Project", "solid SiB₃ from the Materials Project"]}, "unpaired_electrons": {"0": 1, "-1": 0}, "capture_of_a_carrier": {"charge_before": 0, "captures": "electron", "zero_phonon_line_eV": 1.3, "relaxation_energy_eV": 0.21, "mean_phonon_energy_meV": 47, "huang_rhys_factor": null, "classical_barrier_to_nonradiative_capture_eV": null, "emission_peak_if_radiative_eV": 1.09, "emission_width_at_300_K_eV": 0.28}}, "ground_state": {"method": "r²SCAN", "program": "our DFT code", "energy_above_hull_meV_per_atom": 0, "magnetic_order": "none"}, "notes_on_the_results": {"notes": ["Charges from +1 to −1 were calculated, in a supercell of 72 atoms whose images lie 9.8 Å apart. There, at one mean-value k-point, away from Γ, VASP relaxed 36 defect structures with PBEsol, and then, with r²SCAN, the best at each charge that the defect held. A relaxation stops, often at its first step in the second functional, once it is predicted to gain under 4 meV more in the first or 8 meV in the second, and that gain is counted. One that runs out of steps may have up to 50 meV left. The size correction (after Kumagai and Oba) uses a static permittivity of 38 to 40 by axis. Each of two sites of Si had its own search through the charges. The numbers here are for the site Si1, on which the defect costs least in r²SCAN, to within 0.05 eV, at a charge of 0.", "Aligned by the mean electrostatic potential, HSE06's valence-band top lies 0.30 eV below r²SCAN's, and its conduction-band bottom 0.38 eV above r²SCAN's, whose gap is 0.91 eV with the supercell's settings. Unless it is said below, a deep level stays put while those edges move, so its depth changes by that edge's shift.", "With r²SCAN, VASP also relaxed the states that are stable or nearly so in a larger supercell, of 144 atoms whose images lie 12.5 Å apart, and corrected them likewise. That changed their energies by 0.00 eV at 0 and −0.03 eV at −1. The results include those changes, while the structures, the relaxation that follows a capture and any other state's energy are the first cell's. Counting from the valence-band top, the first cell alone gave (0/−1) at 0.32 eV.", "At a charge of −1, it has 4 Fe at 2.23 to 2.40 Å and 5 Si at 2.33 to 2.51 Å, where Si had 4 Fe at 2.31 to 2.39 Å and 5 Si at 2.45 to 2.56 Å. At a charge of 0, with one unpaired electron and 68% of the atoms' spin on one Fe, it has 4 Fe at 2.20 to 2.39 Å and 5 Si at 2.32 to 2.51 Å, where Si had 4 Fe at 2.31 to 2.39 Å and 5 Si at 2.45 to 2.56 Å.", "At a charge of +1 it or the atoms near it can rearrange, but the best such structure that was found seems to miss being stable by 0.57 eV (which isn't settled) where it comes nearest: it has 3 Fe at 2.07 to 2.11 Å and 2 Si at 2.15 Å, where Si had 4 Fe at 2.31 to 2.39 Å and 5 Si at 2.45 to 2.56 Å (of which 1 Fe is now 2.96 Å away and 3 Si are now 2.82 to 2.91 Å away), and lies 0.6 Å off the site.", "At a charge of 0 the defect can capture an electron from the conduction-band bottom, which frees 1.30 eV. The atoms then move, by 0.9 amu^½ Å in mass-weighted distance, and give 0.21 eV to phonons, so the emission peaks at 1.09 eV. Of that relaxation, 0.05 eV is the correction for the cell's size, mostly for the ions' polarisation beyond it. The motion and its forces are only those within the cell. By the forces that set off that motion, the phonons' mean energy is 47 meV. That makes the band 0.23 eV wide at half its height in the cold, and 0.28 eV at 300 K. The classical barrier to capture and the Huang–Rhys factor are too sensitive to the small forces that were left on the initial structure to be given. Any error in HSE06's gap passes into these energies. Stiff modes rule the phonons' mean energy, so a Huang–Rhys factor made from it would be a lower bound. In our tests in GaN, this method's emission peaks were 0.15 to 0.9 eV too low.", "The levels on the other site are only for information, and are from r²SCAN's energies in the first supercell, counted from HSE06's valence-band top. On Si2 it costs 0.10 eV more in mid-gap, and has (+1/0) at 0.24 eV; (0/−1) at 0.28 eV.", "This method gives each carrier all of its band edge's move from r²SCAN to HSE06, or none of it, though a carrier may really take a part. Carriers in a wide orbital are given all of it, which raises the calculated state by 0.6 eV at a charge of +1, and may be too much. So the energy at a charge of +1 turns on that, and isn't settled.", "These numbers aren't settled, and are only for information. With the Fermi level at the valence-band top, the formation energy came out at 2.08 eV at a charge of +1.", "Only the nearest neighbours are listed, so longer bonds may be left out. An element's sites are numbered in the order in which the structure lists them. HSE06 may make the gap of a non-magnetic compound of Fe far too wide, as it does pyrite's by over 1 eV, so levels may lie nearer one edge or both than is given. The edges' error also passes into the formation energies of charged states, and of those with a shallow or localised carrier."]}, "run_times": {"this_property": ["Our DFT code, r²SCAN single point (24 atoms, 36 k-points): 13 s on 4 vCPUs (AMD EPYC).", "Our DFT code, HSE06 single point with band energies (24 atoms, 64 k-points, bands at 4 k-points): 3.9 min on 16 vCPUs (AMD EPYC).", "Our DFT code, r²SCAN single point with band energies (24 atoms, 64 k-points, bands at 4 k-points): 18 s on 4 vCPUs (AMD EPYC).", "Our DFT code, r²SCAN DFPT Γ-point phonons, permittivity and Born charges with their ground state (24 atoms, 72 k-points, further k-points of its own for the field's response): 91 s on 16 vCPUs (AMD EPYC).", "pydefect, finite-size charge corrections, 55 runs: 2 to 5 s each on 4 vCPUs, summing to 2.5 min.", "Its runs, timed or not, include those on the perfect crystal, and any on an element, but not those behind its hull of competing phases."]}}